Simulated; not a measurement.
{"material": "amorphous SiO₂/largely crystalline HfO₂ with an oxide layer of 75% Ba and 25% Sc", "family": "dipole layers between amorphous silica and largely crystalline hafnia", "design": {"dopant": "Ba", "codopant": "Sc", "share": 25}, "added_cations_1e14_per_cm2": {"Ba": 5.44, "Sc": 1.81}, "method": "Learned potentials made this structure. NEP89 quenched the two films, and PET-MAD relaxed them, and then, with every mass set to 25 u, melted the middle of the stack at 5000 K, held it at 3200 K for 4.5 ps, cooled it to 1400 K in 9 ps and then to 100 K, and relaxed it. r²SCAN at 500 eV (PAW, Γ point, dipole correction) then relaxed it for up to 12 steps, towards 0.12 eV/Å. Atoms tagged 0 stayed where the potentials put them, and those tagged 2 moved as one body. The undoped stacks' and crystalline oxides' values were calculated beforehand in the DFT code, with the same PAW files. A threshold shift is the vacuum step of a blank, which is the same stack with a layer of HfO₂, less this stack's.", "check_against_measurements": "This method missed its check: for six elements, differences between mean shifts were 0.32 V off, where 0.25 was allowed and predicting no change gives 0.44. That supports a large change's direction, and not its size. The other quantities are unchecked. No measured shift was compared for Ba. Measured with Sc alone, in other stacks: −0.05 V for a whole film of its oxide, with fixed charge taken out (Adachi et al., ECS Transactions 11(4), 157, 2007).", "limits": "There is no silicon channel, gate metal or fixed charge, and the layer was put at the interface by hand. The potentials have no explicit long-range electrostatics. PET-MAD's energies favour large dipoles more than r²SCAN's do, so it probably exaggerates differences between layers. The slab's free faces can set its gap. The melt's height is fixed by an assumed volume for each oxide, which the added thickness mostly repeats.", "note": "This is one small glass. Its step scatters from glass to glass by 0.6 to 1.2 V, depending on the layer, so only the mean of many is a prediction. A state's shares are as the DFT code divides it among the atoms, and another division would give other shares.", "zero_of_the_shifts": "The blank only adds HfO₂ to HfO₂, which should shift nothing, yet its vacuum step lies 0.26 ± 0.05 V from that of the stack with no layer, for an unknown cause. So the zero of these shifts is unsure by about that much, and those from the blank were mostly more negative than the measured ones.", "threshold_shift_of_all_cells_V": {"mean": -1.13, "standard_error": 0.088, "cells": 126, "mean_from_the_stack_with_no_layer": -0.873}, "r2SCAN": {"vacuum_step_hafnia_less_silica_eV": 0.309, "slab_gap_eV": 3.515, "highest_filled_state_shares": {"O": 0.88, "Si": 0.01, "Hf": 0.01, "Ba": 0.1, "Sc": 0.01}, "lowest_empty_state_shares": {"O": 0.56, "Si": 0.14, "Hf": 0.01, "Ba": 0.07, "Sc": 0.22}, "threshold_shift_V": -1.678, "largest_force_left_eV_per_angstrom": 0.049, "dopants": {"Ba": {"effective_coordination_number": 4.97, "oxygen_bond_angstrom": 2.675, "share_of_its_oxygens_on_Si": 0.52, "share_of_its_oxygens_on_Hf": 0.56}, "Sc": {"effective_coordination_number": 4.76, "oxygen_bond_angstrom": 2.057, "share_of_its_oxygens_on_Si": 0.8, "share_of_its_oxygens_on_Hf": 0.2}}, "Si_O_Si_bridges": 42, "oxygens_on_one_Si": 12, "O_O_bonds": 0}, "structure_from_the_learned_potentials": {"cell_angstrom": [10.5, 10.5, 30.0], "elements": "O O Si O O O O Si Si O O Si O O O Si O O Si Si Si O O Si O O O Si O O Si Si O O O O O Si Si O O O Si Si O O Si O O Si O O O O O O O O O Si O Si Si O O O O Si Si O O Si Hf O O O Hf Hf O O O Hf O Hf O Hf Hf O O Hf Hf O O O O Hf O O O O Hf Hf O Hf Hf O O O O O O O O O Hf Hf Hf Hf O O O O O Hf O O Hf O O O O Hf O O O Hf Hf O O O Hf O O O O Ba Ba O O Sc Ba Ba Ba O O Sc O Ba O O O", "tags": "10001011101011000110110111110011001110110101000100010101111001010000100011221212111121222222212221121212211211221112122212211111111212221122122111111111111111111", "positions_angstrom": [[0.448, 9.649, 13.554], [0.514, 7.755, 8.286], [7.578, 5.099, 6.324], [5.448, 2.96, 7.679], [9.821, 1.58, 11.422], [6.96, 9.418, 6.107], [10.351, 9.463, 10.671], [10.191, 6.058, 16.977], [2.85, 0.411, 9.766], [1.35, 4.02, 5.74], [5.738, 9.801, 12.78], [0.034, 3.964, 6.724], [1.417, 1.076, 10.223], [3.824, 6.529, 11.299], [3.249, 5.728, 5.97], [6.077, 6.374, 8.578], [7.47, 6.648, 5.751], [9.747, 6.757, 10.014], [10.369, 0.542, 10.282], [3.808, 7.034, 6.734], [8.32, 1.34, 12.065], [7.436, 2.643, 12.215], [5.039, 7.69, 5.906], [9.592, 10.046, 14.403], [1.807, 7.966, 12.066], [8.376, 8.986, 9.238], [7.584, 0.412, 10.924], [5.325, 6.085, 11.584], [6.71, 7.757, 8.011], [0.316, 5.029, 7.916], [7.16, 9.966, 9.653], [4.244, 0.037, 12.528], [4.504, 6.445, 8.108], [2.979, 3.756, 7.811], [6.512, 2.02, 16.97], [3.691, 10.358, 11.015], [8.183, 8.32, 11.728], [4.164, 3.02, 8.636], [9.232, 8.26, 10.414], [8.128, 0.07, 18.837], [4.05, 3.232, 5.488], [1.701, 6.015, 10.042], [5.555, 2.891, 6.072], [1.842, 8.771, 13.514], [9.461, 0.794, 8.918], [3.743, 1.508, 9.044], [9.966, 0.881, 7.389], [6.039, 9.014, 10.366], [0.534, 10.145, 7.076], [2.902, 4.169, 6.22], [2.411, 9.718, 8.816], [6.161, 6.123, 10.169], [6.595, 4.036, 5.56], [5.482, 4.779, 12.498], [0.008, 2.388, 7.112], [0.131, 6.972, 18.297], [1.552, 3.574, 14.855], [1.818, 5.411, 12.706], [4.442, 1.63, 12.809], [0.559, 6.25, 8.927], [9.084, 4.483, 6.159], [6.55, 8.649, 11.87], [1.488, 8.949, 7.73], [4.583, 3.603, 10.082], [8.576, 0.774, 6.579], [6.12, 1.372, 5.897], [6.996, 5.216, 7.86], [7.029, 0.372, 6.833], [2.232, 6.47, 11.571], [2.605, 8.134, 6.844], [6.599, 0.377, 8.458], [6.583, 7.89, 6.387], [1.588, 2.042, 19.422], [2.999, 8.949, 20.738], [6.503, 5.493, 24.504], [1.584, 0.245, 22.698], [4.262, 3.785, 20.449], [2.695, 8.992, 22.98], [8.098, 7.354, 18.944], [9.361, 3.743, 22.5], [5.595, 10.474, 18.75], [1.624, 5.427, 19.042], [8.64, 0.632, 13.486], [9.416, 3.691, 20.416], [4.061, 1.995, 24.469], [4.613, 6.77, 16.981], [0.109, 0.241, 24.086], [4.114, 0.246, 22.504], [9.31, 1.994, 24.46], [2.698, 1.994, 22.989], [7.945, 5.492, 22.977], [9.308, 5.497, 24.456], [6.505, 8.988, 24.505], [2.95, 3.711, 18.856], [1.252, 1.993, 24.512], [5.36, 0.239, 24.089], [4.112, 3.742, 22.505], [8.222, 9.014, 20.917], [5.689, 7.988, 15.945], [6.83, 3.74, 22.698], [4.17, 7.322, 20.334], [5.358, 7.24, 24.083], [0.132, 9.032, 20.094], [5.359, 3.741, 24.09], [7.947, 1.992, 22.982], [5.526, 5.234, 20.067], [2.976, 5.539, 20.818], [1.581, 3.743, 22.699], [5.879, 5.26, 17.21], [5.357, 2.154, 20.05], [9.359, 7.241, 22.493], [6.831, 0.241, 22.695], [0.273, 5.632, 20.517], [5.567, 7.454, 18.776], [6.843, 8.97, 19.406], [0.106, 3.742, 24.088], [7.16, 5.518, 18.797], [2.695, 5.494, 22.983], [1.251, 5.495, 24.506], [9.363, 0.246, 22.498], [8.227, 5.446, 20.761], [4.109, 7.24, 22.499], [6.504, 1.989, 24.509], [4.163, 0.177, 20.257], [8.19, 1.938, 20.798], [0.352, 3.654, 18.952], [9.599, 0.267, 20.324], [5.464, 8.965, 20.817], [0.242, 1.962, 20.902], [3.546, 5.618, 15.764], [8.505, 8.901, 14.71], [0.106, 7.242, 24.08], [2.992, 1.968, 20.932], [1.578, 7.243, 22.688], [4.061, 8.99, 24.455], [7.945, 8.991, 22.975], [6.917, 1.731, 18.849], [2.074, 7.82, 14.759], [6.829, 7.242, 22.687], [1.253, 8.989, 24.505], [9.623, 7.329, 20.317], [9.31, 8.993, 24.45], [4.06, 5.495, 24.46], [0.141, 0.922, 18.585], [8.729, 5.401, 17.201], [1.143, 9.338, 17.529], [9.925, 2.753, 16.541], [1.053, 5.112, 17.023], [6.017, 7.264, 12.504], [5.554, 3.014, 11.729], [1.702, 2.852, 12.621], [7.64, 6.562, 14.825], [6.509, 10.315, 15.546], [2.855, 0.556, 18.758], [10.261, 6.525, 15.44], [1.714, 5.642, 14.925], [3.093, 9.904, 13.476], [4.134, 3.287, 16.395], [10.038, 0.338, 15.721], [7.938, 3.593, 18.914], [3.064, 6.901, 18.535]]}, "structure_after_r2SCAN": {"cell_angstrom": [10.5, 10.5, 30.0], "elements": "O O Si O O O O Si Si O O Si O O O Si O O Si Si Si O O Si O O O Si O O Si Si O O O O O Si Si O O O Si Si O O Si O O Si O O O O O O O O O Si O Si Si O O O O Si Si O O Si Hf O O O Hf Hf O O O Hf O Hf O Hf Hf O O Hf Hf O O O O Hf O O O O Hf Hf O Hf Hf O O O O O O O O O Hf Hf Hf Hf O O O O O Hf O O Hf O O O O Hf O O O Hf Hf O O O Hf O O O O Ba Ba O O Sc Ba Ba Ba O O Sc O Ba O O O", "tags": "10001011101011000110110111110011001110110101000100010101111001010000100011221212111121222222212221121212211211221112122212211111111212221122122111111111111111111", "positions_angstrom": [[0.375, 9.434, 13.408], [0.514, 7.755, 8.286], [7.578, 5.099, 6.324], [5.448, 2.96, 7.679], [9.799, 1.528, 11.414], [6.96, 9.418, 6.107], [10.353, 9.434, 10.634], [10.103, 5.933, 16.7], [2.846, 0.41, 9.762], [1.35, 4.02, 5.74], [5.695, 9.768, 12.748], [0.034, 3.964, 6.724], [1.402, 1.065, 10.188], [3.851, 6.384, 11.228], [3.249, 5.728, 5.97], [6.077, 6.374, 8.578], [7.47, 6.648, 5.751], [9.756, 6.74, 10.008], [10.363, 0.514, 10.272], [3.808, 7.034, 6.734], [8.305, 1.266, 12.068], [7.443, 2.58, 12.272], [5.039, 7.69, 5.906], [9.56, 9.856, 14.313], [1.895, 7.911, 11.972], [8.377, 8.982, 9.216], [7.535, 0.414, 10.895], [5.356, 6.026, 11.554], [6.71, 7.757, 8.011], [0.316, 5.029, 7.916], [7.146, 9.941, 9.645], [4.208, 0.007, 12.527], [4.504, 6.445, 8.108], [2.979, 3.756, 7.811], [6.492, 1.933, 16.709], [3.687, 10.354, 11.0], [8.153, 8.301, 11.685], [4.164, 3.02, 8.636], [9.22, 8.244, 10.399], [8.029, -0.09, 18.506], [4.05, 3.232, 5.488], [1.736, 5.99, 9.968], [5.555, 2.891, 6.072], [1.826, 8.671, 13.443], [9.461, 0.794, 8.918], [3.743, 1.508, 9.044], [9.966, 0.881, 7.389], [6.022, 8.982, 10.333], [0.534, 10.145, 7.076], [2.902, 4.169, 6.22], [2.411, 9.718, 8.816], [6.205, 6.092, 10.152], [6.595, 4.036, 5.56], [5.585, 4.731, 12.467], [0.008, 2.388, 7.112], [0.013, 6.828, 18.03], [1.399, 3.431, 14.649], [1.779, 5.333, 12.577], [4.424, 1.6, 12.804], [0.559, 6.25, 8.927], [9.084, 4.483, 6.159], [6.52, 8.626, 11.849], [1.488, 8.949, 7.73], [4.599, 3.587, 10.081], [8.576, 0.774, 6.579], [6.12, 1.372, 5.897], [6.996, 5.216, 7.86], [7.029, 0.372, 6.833], [2.264, 6.403, 11.498], [2.605, 8.134, 6.844], [6.599, 0.377, 8.458], [6.583, 7.89, 6.387], [1.487, 1.896, 19.12], [2.885, 8.823, 20.391], [6.401, 5.342, 24.187], [1.482, 0.094, 22.381], [4.154, 3.643, 20.142], [2.593, 8.841, 22.663], [7.978, 7.211, 18.618], [9.258, 3.592, 22.183], [5.508, 10.34, 18.425], [1.526, 5.275, 18.763], [8.608, 0.472, 13.425], [9.34, 3.555, 20.115], [3.958, 1.844, 24.151], [4.491, 6.614, 16.69], [0.006, 0.091, 23.768], [4.012, 0.095, 22.187], [9.207, 1.844, 24.142], [2.596, 1.844, 22.672], [7.842, 5.341, 22.659], [9.205, 5.347, 24.138], [6.402, 8.837, 24.188], [2.858, 3.571, 18.54], [1.149, 1.842, 24.195], [5.257, 0.088, 23.772], [4.009, 3.591, 22.188], [8.117, 8.861, 20.596], [5.521, 7.835, 15.639], [6.728, 3.589, 22.38], [4.044, 7.207, 20.021], [5.256, 7.089, 23.766], [0.03, 8.873, 19.819], [5.256, 3.59, 23.773], [7.844, 1.841, 22.665], [5.43, 5.047, 19.701], [2.876, 5.395, 20.498], [1.479, 3.592, 22.382], [5.839, 5.159, 16.862], [5.253, 2.013, 19.732], [9.256, 7.091, 22.176], [6.729, 0.09, 22.378], [0.159, 5.465, 20.225], [5.433, 7.326, 18.47], [6.734, 8.819, 19.108], [0.004, 3.592, 23.771], [7.081, 5.36, 18.486], [2.592, 5.344, 22.665], [1.148, 5.344, 24.189], [9.26, 0.096, 22.18], [8.123, 5.312, 20.441], [4.007, 7.089, 22.181], [6.401, 1.838, 24.192], [4.074, 0.055, 19.937], [8.088, 1.775, 20.469], [0.267, 3.503, 18.644], [9.508, 0.108, 20.015], [5.353, 8.84, 20.509], [0.146, 1.821, 20.607], [3.468, 5.384, 15.506], [8.446, 8.747, 14.63], [0.004, 7.091, 23.763], [2.894, 1.82, 20.614], [1.475, 7.092, 22.371], [3.959, 8.84, 24.138], [7.842, 8.84, 22.657], [6.852, 1.595, 18.598], [2.074, 7.716, 14.68], [6.726, 7.091, 22.37], [1.15, 8.838, 24.188], [9.503, 7.176, 20.013], [9.208, 8.842, 24.133], [3.957, 5.344, 24.143], [0.055, 0.756, 18.313], [8.658, 5.246, 16.912], [1.153, 9.153, 17.322], [9.782, 2.582, 16.297], [0.961, 4.994, 16.752], [5.973, 7.244, 12.457], [5.576, 2.952, 11.73], [1.699, 2.777, 12.474], [7.525, 6.372, 14.682], [6.483, 10.138, 15.54], [2.802, 0.458, 18.421], [10.176, 6.4, 15.164], [1.627, 5.488, 14.751], [3.026, 9.876, 13.435], [4.107, 3.081, 16.163], [10.095, 0.149, 15.582], [7.878, 3.448, 18.615], [2.935, 6.764, 18.226]]}, "run_times": ["melt and quench of 2 cells with the learned potential PET-MAD, 64 runs (161 atoms): 2,143 to 4,355 s each on 4 vCPUs (AMD EPYC, Intel Xeon).", "r²SCAN relaxation, 127 runs (161 atoms): 105 to 1,159 s each on 16 vCPUs (AMD EPYC, Intel Xeon).", "HSE06 single point, 4 runs (161 atoms): 403 to 1,160 s each on 16 vCPUs (AMD EPYC, Intel Xeon)."]}